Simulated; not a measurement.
{"formula": "Mg2HgCdSe4", "space_group": "I-42m", "property": "point defect", "of": {"defect": "Hg on Cd's site"}, "method": {"name": "HSE06 supercell at one k-point, with the atoms held where r²SCAN+rVV10 left them after a search in PBEsol, and corrected for its size", "program": "VASP 6.6.1, with our DFT code for the band gap and the permittivities, and pydefect 0.10.1 for the correction"}, "notes": ["Charges from +2 to −2 were calculated, in a supercell of 48 atoms whose images lie 11.3 Å apart. There, at one mean-value k-point, away from Γ, VASP relaxed 16 defect structures with PBEsol, and then, with r²SCAN+rVV10, the best at each charge that the defect held. A relaxation stops, often at its first step in the second functional, once it is predicted to gain under 4 meV more in the first or 8 meV in the second, and that gain is counted. One that runs out of steps may have up to 50 meV left. The size correction (after Kumagai and Oba) uses a static permittivity of 9.5 to 10.3 by axis.", "An electron that might trap itself beside it wasn't sought. This Hg has no valence electron left to give once the defect's charge is 0, so at +2 the further holes are on the host's atoms. Only the nearest neighbours are listed, so longer bonds may be left out.", "The remaining notes are on the crystal's structure and ground state.", "The gap in r²SCAN+rVV10 is typically 20 to 30% too narrow, by our tests.", "With spin–orbit coupling a gap in r²SCAN+rVV10 is usually too narrow, so it needn't be nearer the real one than the gap without."], "caution": "Some of these results are doubtful; see the notes after them.", "values": {"host_band_gap_eV": 1.98, "stable_charges": [2, 0], "further_charges_may_be_stable": true, "transition_levels": [{"charges": "+2/0", "above_valence_band_eV": 0.1, "below_conduction_band_eV": 1.88}]}, "structure": {"cell": {"a": 6.047, "c": 11.946}, "sites": [["Mg", "4d", 0, 0.5, 0.25], ["Hg", "2a", 0, 0, 0], ["Cd", "2b", 0, 0, 0.5], ["Se", "8i", 0.2481, 0.2481, 0.3686]], "relaxed_in": "r²SCAN+rVV10", "starting_structure": "a calculated one from the Alexandria database"}, "ground_state": {"method": "r²SCAN+rVV10", "program": "our DFT code", "energy_above_hull_meV_per_atom": 26, "magnetic_order": "none"}, "notes_on_the_results": {"notes": ["VASP then ran HSE06 on two of the defect's structures and on the perfect cell, with the atoms held. Those are the states that were stable in r²SCAN or might become so, and the hybrid hasn't tested any other charge. The valence-band top is the perfect cell's highest level, moved by r²SCAN's step from its k-point to the true top, and the gap of 2.0 eV is HSE06's by our DFT code. These values leave out spin–orbit coupling, which narrows the ground state's gap by 0.11 eV.", "As the Fermi level rises through the gap, the defect's charge goes from +2 to 0. (+2/0) lies 0.10 eV above the valence-band top and 1.88 eV below the conduction-band bottom. It takes more than one electron at once, and there the charge +1 lies at most 0.10 eV higher (which is what a free hole adds to the charge of 0), so the size of any negative U isn't known. No negative state was found to be stable in the gap.", "Counting from the valence-band top, the study from r²SCAN+rVV10's energies, in the same gap, has no level in the gap.", "At a charge of 0, it has 4 Se at 2.67 Å, where Cd had 4 Se at 2.64 Å. At a charge of +2, it has 4 Se at 2.49 to 3.03 Å, where Cd had 4 Se at 2.64 Å, and lies 1.0 Å off the site, and 2 Se atoms have moved 0.9 Å towards the defect's site, and two Se have formed a bond of 2.43 Å.", "That near the valence-band top, and at so high a charge, (+2/0) may not lie in the gap at all, given the error of the correction for the cell's size."], "on_the_method": {"known_error": "This sort of defect wasn't checked systematically, but donors' levels deeper than 0.1 eV were 0.3 eV from measured ones on average, and anion vacancies' 0.5 eV."}}, "run_times": {"this_property": ["Our DFT code, r²SCAN single point, 2 runs (8 atoms): 9 s (75 k-points) and 14 s (200 k-points) on 4 vCPUs (AMD EPYC).", "Our DFT code, r²SCAN single point with band energies, 2 runs (8 atoms, 75 k-points): 8 s (bands at 3 k-points) and 26 s (bands at 49 k-points) on 4 vCPUs (AMD EPYC).", "Our DFT code, HSE06 single point with band energies (8 atoms, 75 k-points, bands at 1 k-point): 48 s on 16 vCPUs (AMD EPYC).", "Our DFT code, r²SCAN single point with band energies (8 atoms, 5×5×5 k-mesh, bands at 4 k-points): 7 s on 4 vCPUs (Intel Xeon 6975P-C).", "Our DFT code, r²SCAN DFPT Γ-point phonons, permittivity and Born charges with their ground state (8 atoms, 75 k-points, 7×7×7 k-mesh for the density and further k-points of its own for the field's response): 2.9 min on 4 vCPUs (Intel Xeon Platinum 8488C).", "pydefect, finite-size charge corrections, 16 runs: 2 to 3 s each on 4 vCPUs (AMD EPYC), summing to 40 s.", "Its runs, timed or not, include those on the perfect crystal, and the semilocal search for the defect's structures."]}}